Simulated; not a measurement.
{"film": "Mo5Si3", "face": "Mo₅Si₃(110)", "precursor": "Mo(N(CH3)2)4", "co_reactants": ["SiH2I2"], "about": "A calculated cycle of thermal atomic layer deposition (ALD), in growth on one face of the film itself, so it says nothing of nucleation on another material. Its values are calculated, and use a measurement only where they say so. The precursor and the process may never have been tried, and volatility wasn't calculated. * marks an adsorbed species, (g) a gas and (s) a solid. Formulas show which atoms are joined, and no multiple bonds.", "caveat": "In rev-vdW-DF2's tests of this slab with Cl, CO and an adatom, a finer k-mesh than the energies' moved an energy of adsorption by up to 0.01 eV (0.7%), a wider cell (where the site was the same) by 0.010 eV (0.5%), and more held layers by 0.11 eV (5.8%), where the percentages are of those energies' mean size.", "series": ["Thermal ALD on Mo₅Si₃(110) with SiH2I2, in which the metal's precursor changes", "Thermal ALD on Mo₅Si₃(110) from Mo(N(CH3)2)4, in which the co-reactant changes", "Thermal ALD from Mo(N(CH3)2)4 and SiH2I2, in which the film or its face changes"], "method": {"slab": "The slab was cut from the crystal at rev-vdW-DF2's lattice (a = 9.661, c = 4.905 Å), and is 6.8 Å thick, with its lowest 39% of atoms held and Si outermost. In rev-vdW-DF2 it had the lowest surface energy of 18 endings of 3 low-index faces that aren't polar, each in its smallest cell, at chemical potentials midway between those of the film's equilibria with its two neighbouring solids.", "dft": "Plane-wave PAW DFT in our DFT code. Each adsorbed fragment and each step was calculated alone on a slab about 11 to 14 Å wide. Learned potentials proposed poses and paths, and rev-vdW-DF2 gave the structures and the adsorbates' harmonic vibrations. r²SCAN+rVV10, optB88-vdW and RPBE are single points on those. optB88-vdW is close kin to rev-vdW-DF2, so their agreement shows little. RPBE has no dispersion, and can leave a molecule unbound on those structures, which acts as a false barrier to its landing, so its kinetics means little for bulky precursors.", "network": "The steps were listed by rule: the loss of each ligand, the scissions of small fragments, chosen transfers of H and of ligands, and the ways to volatile products. A step outside that list may be faster. A metal complex or silane that any of our cycles doses is taken only in the pose in which it lands, even where a step makes it on the face. Some have a form that is lower by 0.2 to about 2 eV, so such a step can be far too slow. A larger ligand breaks down only by the one or two routes that a rough search with the learned potential PET-MAD found easiest, and takes H in one order. That choice matters: for one Ru precursor, adding other cycles' carbon fragments cut the growth 7 to 600 times, and the precursor's own deposition thousands of times.", "rates": "Harmonic transition-state theory, on the adsorbates' own modes less a saddle's lowest, with those under 50 cm⁻¹ raised to that, and ideal gases with their full entropy. There's no tunnelling, and equivalent paths count once. Diffusion and a molecule's landing in its adsorbed state are assumed to have no barrier. An atom joins or leaves a solid, with no barrier, as a bare adatom. On a flat face a lone one usually lies well above the solid, so the last ligand may leave more easily at a real step or island. A metal atom can also do so with one of the face's O, as at a kink, and in a further run with one halogen. Either can give etching, which may or may not be real. Where DFT's layers of a compound film's own elements, or of Al or Zn, gather into islands, atoms also pass straight between those and the solids, which can speed etching as well as growth, though a step's values are a lone adatom's. Other atoms first have to leave theirs.", "simulation": "Our own mean-field rate equations, with 15 sites a nm² and nothing fitted to measurements, ran from the clean face for up to 100 cycles. Residues can go on building up for thousands, so even a growth that isn't marked as still changing may later fall, or stop. By-products never return, one with a metal, Si or B but no C or H leaves no faster than its vapour pressure in that functional allows (where it isn't also a reactant, and the calculated solids and 100 Pa of O2 can make it up; RPBE's is often many powers of ten above the others', and can give false etching), and the face keeps its structure. In a cycle, residues stay on top and block the face, and a solid that their chemical potentials favour is only noted. The precursor was also run by itself, on the steps that all its cycles on this face share, and once more with its metal's carbides, nitrides, oxides and phosphides free to grow and one atomic layer of the film within reach. Any carbon of its own can also become graphite, with no barrier, in a third such run, and in no other. In those three its own O, and its N except on a nitride, are crowded as its other fragments are. No other solid has a surface of its own, so the model can miss the growth of an oxide that ends a real window. The cycles ended sooner only where they repeated exactly, or were very slow to integrate. Any others are marked as still changing if their deposit varied by over 5% plus 0.005 atoms a nm² in the last 30, unless they swing. A swing's mean can depend on the time steps. The metal and each calculated compound of the film's two elements can grow, with no barrier to nucleation or to mixing, though a bare metal atom reaches a compound only through its pure solid, and one atomic layer of the earlier film can react in each cycle, or in the whole of a reactant's run by itself. Many windows rest on that depth. Si or B that nothing takes up stays adsorbed, so its dose limits itself by assumption. Bare foreign adatoms that are under 1e-20 a site name no solid, unless the face also holds islands of them, or bare carbon chains.", "crowding": "A fragment's binding weakens as in DFT's layers of it, or of one with the same two or more atoms other than H, and steeply beyond the densest, which a small cell can make too sharp for a large ligand. Any other, and NH3, is raised by the layer's spreading pressure times its van der Waals footprint, and if it's volatile by at most its binding. Any attraction in DFT's layers is left out, unless single atoms gather into islands. A gas with a calculated vapour pressure counts as volatile above 1e-4 Pa, a sharp switch that can itself start or stop the growth. Only this cycle's own layers lend their curves, so another cycle on this face may crowd the same fragment differently. A molecule that may lie on top of the layer takes almost no room, so one that evaporates slowly can pile up past a layer. A metal complex's saddle is raised as its reactants are, and any other by the mean of its two sides. There are no hydrogen bonds between unlike species, so NH3 and H2O are hindered too much. In 5678 of our rev-vdW-DF2 calculations of a fragment or a saddle in a layer of another, made after this rule was chosen, the mean rise was 0.52 eV, and 0.80 eV by this rule, whose mean error was 0.50 eV (77% of the rises' mean size). 40% of those layers were of O, CO, Cl or F, and 75% on pure metals. A full layer can jam, since a step's products need their whole size in it, which can give a false lack of growth. Growth can be very sensitive to those sizes: making one residue 7% smaller cut one cycle's a hundredfold, and giving fragments that differ only in H their own sizes, in place of one, moved some onsets by over 200 K, in several functionals alike. The model also assumes that H crowds only H, that bare metal atoms crowd only each other, that a co-reactant's own O, N, halogen, Si, B, Al or Zn species crowd only each other (but for O beside a halide or oxide precursor), and that all the rest crowd each other. In DFT's layers those groups do crowd each other. The assumption stands in for a real layer's defects and for reactions on top of it, so the groups' amounts can add up to more than a real face holds. One further run has a single group. Where a layer was calculated in two cells, and its lone fragment binds more strongly in the wider one than in the narrower, that gain is left out, as is any smaller repulsion."}, "checks_against_measurements": ["This model missed our pass mark against published processes (70% of each outcome right, and temperatures within 50 K, better than guessing their median and 75% in order). So did an earlier version, whose cases guided its changes. It ran at its own doses, on flat faces, and is fitted to no case, but wasn't built blind to any. Growth counted, self-limited or not, at any temperature that the paper tried, unless one foreign solid stayed favoured. The figures are rev-vdW-DF2's. Its new cases are too few for a pass. Of 6 processes that grew the metal, it grew it in 3, but all of those are just old cases with one more dose. In 6 that grew an oxide or a nitride, it grew no metal, but nothing else either. For 7 precursors, its temperatures of decomposition were a mean 219 K from the published ones (42% of the absolute temperature; +162 K with its sign), or 120 K (23%; +40 K) if their carbon can become graphite, against 85 K for guessing their median. Many of the published ones are only upper bounds, and one is disputed. On the old cases, which are no test of the changes, it grew the metal in 19 of the 24 that did (RPBE in 4, and rev-vdW-DF2 in 2 if every adsorbate crowds every other), and wrongly in 3 of the 11 that didn't. It was off by 78 K (16%; +58 K) in 18 lowest reported temperatures of growth, against 47 K for guessing, and by 267 K (50%; +255 K) in 8 of decomposition, or 126 K (24%; +37 K) with graphite, against 86 K. Temperatures outside 50 to 650 °C count as those ends, and without graphite 9 of the 15 precursors didn't decompose below 650 °C. Most of the processes that grew the metal burn the ligands of Ru, Rh or Ir, and none confirms the model's growth from a chloride, or of a silicide or an aluminide.", "The model also missed our pass mark on published processes for Co, Cu, Ni, Pt, W and four nitrides, with no silicide or aluminide among them. They were listed beforehand, but the model was then changed after runs on closely related cycles, and a few weren't calculated. In rev-vdW-DF2 it grew the metal in 13 of 15 that did (7 if every adsorbate crowds every other, and 4 in RPBE), though two of those were only a Cu precursor's own decomposition. The count stayed at 13 until more of nitrogen's steps were added, which made it 14, but that came after these results had been seen, so the gain is no test. It grew the metal in just 2 of 12 more that had been set aside as poorer tests. It grew a conducting nitride in 2 of 10 that did, and only from 450 °C. Of 28 that gave an oxide, another nitride or nothing, it wrongly grew the conductor in 11 (4 with that crowding), and nothing in 14. With O₂ or O₃ as the only co-reactant, all 12 processes of Co, Cu, Ni and W really gave oxides, but it gave the metal in 7. It was off by a mean 122 K (23% of the absolute temperature; +89 K with its sign) in 11 lowest reported temperatures of growth, most of all on the nitrides, against 79 K for guessing their median. In 11 temperatures of decomposition, many only bounds and none on Cu or Ni, it was off by 264 K (51%; +264 K), or 135 K (26%; +84 K) with graphite, against 66 K. Those figures count as 650 °C the 2 that didn't grow below that, and the 7 that didn't decompose (1 with graphite).", "Against the tabulated enthalpies of 26 whole reactions of 12 precursors (halides, carbonyls and RuO₄), for each molecule of precursor, the mean absolute error was 1.57 eV (47% of the mean size) in rev-vdW-DF2, 1.59 (47%) in r²SCAN+rVV10, 1.94 (57%) in optB88-vdW and 1.76 (52%) in RPBE. Every one was too far uphill in every method, so the methods' spread doesn't show this error. VASP repeated three of them in all but RPBE, and was a further 0.05 to 0.36 eV uphill (2% to 13% of the error). In rev-vdW-DF2, 93 differences between them of over 0.3 eV (5.1 on average) were 15% off, and 95% had the right sign. So rev-vdW-DF2 missed our pass mark (0.5 eV and 15%). For 3 that burn two precursors' ligands, the mean absolute error was 5.53 eV (8.9% of the mean size) in rev-vdW-DF2, 4.46 (7.1%) in r²SCAN+rVV10, 5.67 (9.1%) in optB88-vdW and 4.88 (7.8%) in RPBE. So rev-vdW-DF2 missed our pass mark (the same).", "Against 15 barriers of small molecules on Ru, Rh, Ir and NiAl, derived from measurements (three are those of functionals that match molecular beams, one of them RPBE), the mean absolute error was 0.41 eV (46% of the mean size) in rev-vdW-DF2, 0.50 (55%) in r²SCAN+rVV10, 0.35 (39%) in optB88-vdW and 0.16 (18%) in RPBE. On average rev-vdW-DF2 put the 7 from the gas 0.56 eV (77%) too low, the 5 splittings on the surface 0.29 eV (31%) too low and the 3 recombinations 0.28 eV (22%) too high. In rev-vdW-DF2, 29 differences between them of over 0.2 eV (0.87 on average) were 58% off, and 86% had the right sign. So rev-vdW-DF2 missed our pass mark (0.2 eV and 25%, with differences under 50% off and 85% right in sign). RPBE met it. Trends between faces are barely tested. No measured case had a halogen, a precursor or a large ligand, or was on Mo or a silicide.", "Against 9 binding energies of H, O and small molecules on Ru, Rh and Ir, derived from measurements, the mean absolute error was 0.33 eV (29% of the mean size) in rev-vdW-DF2, 0.49 (43%) in r²SCAN+rVV10, 0.33 (29%) in optB88-vdW and 0.29 (25%) in RPBE. In rev-vdW-DF2, all of them were too strong. RPBE's error is mostly that of NH₃ and two alkanes, which it binds too weakly or not at all. So rev-vdW-DF2 missed our pass mark (0.2 eV and 25%, with differences under 50% off and 85% right in sign). Trends between faces are barely tested. No measured case had a halogen, a precursor or a large ligand, or was on Mo or a compound."], "this_network": {"fragments": 78, "steps": {"with a saddle": 110, "with no saddle on their lowest proposed path": 4, "with an estimated top": 6, "dropped, since a fragment of theirs falls apart by itself": 1}, "layers": 17}, "how_steps_are_given": "All are for the bare face, and count from reactants that lie apart, so crowding changes them. A rate is the constant times each reactant's coverage, and a landing's is for one site at its dose's pressure. The lists of fastest steps rank only scissions, chosen transfers and desorption, and not additions or most other reverse steps, which may be faster.", "cycle": {"simulation": "rev-vdW-DF2's at 200 °C", "outcome": "unlimited growth, off the film's composition, with solid C favoured; the precursor by itself deposits more if its residues can form MoC", "its last cycle's balance for each Mo atom, to two figures, without traces but with side reactions, which an endless supply of gas can make huge": "0.99 Mo(N(CH3)2)4(g) + 5400 SiH2I2(g) → MoSi2(s) + 0.089 SiI4(g) + 3.9 SiHI3(g) + 3.8 CH3NCH2(g) + 0.13 C2H4(g) + 5400 SiI2(g) + 0.1 SiH3I(g) + 0.19 HCN(g) + 5400 H2(g)", "doubt": "On a real face they may stay, or react in another way.", "route": "One closed route along that cycle's net flows, for one unit of MoSi2. Others run beside it, so its net reaction needn't be the balance.", "net": {"reaction": "Mo(N(CH3)2)4(g) + 6 SiH2I2(g) → MoSi2(s) + 4 SiHI3(g) + 4 CH3NCH2(g) + 6 H2(g)", "electronic energy, and free energy at 200, 300 and 400 °C with each gas at 1 bar, in eV": {"rev-vdW-DF2": [1.36, -3.58, -4.44, -5.32], "r²SCAN+rVV10": [1.9, -3.04, -3.9, -4.78], "optB88-vdW": [1.92, -3.01, -3.88, -4.76], "RPBE": [1.08, -3.86, -4.72, -5.6]}, "by_other_methods": {"about": "Enthalpy at 298 K, partly from measurement. The gases and the solid's free atoms are in each method, in Gaussians, with rev-vdW-DF2's vibrations. It has no spin–orbit coupling, whose lowering of a heavy atom would put deposition further downhill. No rate or simulation uses it. Against the tabulated enthalpies of 12 reductions of gaseous halides and oxides by H₂, the mean absolute error was 0.46 eV (20% of the mean size) in ωB97M-V, 0.55 (23%) in ωB97M(2) and 0.35 (15%) in CCSD(T). So ωB97M-V missed our pass mark (0.5 eV and 15%). On the 26 reactions by which the slabs' methods were checked, the mean absolute error was 0.72 eV (21% of the mean size) in ωB97M-V, 0.85 (25%) in ωB97M(2) and 0.32 (9.4%) in CCSD(T). On the 3 that burn ligands, the mean absolute error was 1.68 eV (2.7% of the mean size) in ωB97M-V, 1.68 (2.7%) in ωB97M(2) and 0.32 (2.1%) in CCSD(T) (on the 1 that gave a value). No scored case had Rh or Ir.", "enthalpy_at_25_°C_eV": {"CCSD(T)": -0.03, "ωB97M-V": 0.22, "ωB97M(2)": 0.52}}}, "doses": [{"dose": "Mo(N(CH3)2)4", "sum": "Mo(N(CH3)2)4(g) + 2 Si* → MoSi2(s) + 4 CH3NCH2(g) + 2 H2(g)", "steps": [{"step": "Mo(N(CH3)2)4(g) → Mo(N(CH3)2)4*", "rev-vdW-DF2": [-2.48, 0.0, 3.7, 3.6, 3.6], "r²SCAN+rVV10": [-2.72, 0.0, 3.7, 3.6, 3.6], "optB88-vdW": [-2.58, 0.0, 3.7, 3.6, 3.6], "RPBE": [0.01, 0.01, -6.3, -6.0, -5.7]}, {"step": "Mo(N(CH3)2)4* → Mo(N(CH3)2)3* + N(CH3)2*", "note": "Its lowest proposed path had no saddle. Any further barrier is the height of a pose on that path over the lowest one.", "rev-vdW-DF2": [-1.63, 9.1, 9.6, 9.9], "r²SCAN+rVV10": [-1.6, 0.05, 11.4, 11.5, 11.6], "optB88-vdW": [-1.4, 0.32, 8.6, 9.2, 9.6], "RPBE": [-0.83, 0.44, 7.3, 8.1, 8.7], "log10_prefactor": 12.0}, {"step": "Mo(N(CH3)2)3* → Mo(N(CH3)2)2* + N(CH3)2*", "rev-vdW-DF2": [-1.16, 0.05, 11.4, 11.6, 11.7], "r²SCAN+rVV10": [-1.22, 0.02, 11.8, 11.9, 12.0], "optB88-vdW": [-1.21, 0.0, 12.0, 12.1, 12.1], "RPBE": [-1.48, 0.0, 13.0, 13.1, 13.1], "bonds_at_the_saddle": "Mo–N 2.68 Å", "log10_prefactor": 12.1}, {"step": "Mo(N(CH3)2)2* → Mo(CH3NCH2)(N(CH3)2)* + H*", "times": "4", "rev-vdW-DF2": [-0.5, 0.58, 7.9, 8.8, 9.4], "r²SCAN+rVV10": [-0.48, 0.65, 7.2, 8.2, 8.9], "optB88-vdW": [-0.49, 0.64, 7.3, 8.3, 9.0], "RPBE": [-0.46, 0.64, 7.3, 8.3, 9.0], "bonds_at_the_saddle": "C–H 1.59 Å", "log10_prefactor": 13.9}, {"step": "Mo(CH3NCH2)(N(CH3)2)* → Mo(N(CH3)2)* + CH3NCH2*", "times": "4", "rev-vdW-DF2": [-0.23, 2.5, 4.4, 5.7], "r²SCAN+rVV10": [-0.32, 1.04, 2.2, 4.1, 5.5], "optB88-vdW": [-0.23, 1.03, 2.3, 4.2, 5.6], "RPBE": [-0.38, 0.97, 2.9, 4.8, 6.0], "bonds_at_the_saddle": "Mo–N 2.66 Å", "log10_prefactor": 13.3}, {"step": "Mo(N(CH3)2)* → Mo* + N(CH3)2*", "rev-vdW-DF2": [0.37, 1.36, -2.0, 0.5, 2.2], "r²SCAN+rVV10": [0.41, 1.45, -3.0, -0.3, 1.6], "optB88-vdW": [0.38, 1.36, -2.1, 0.5, 2.2], "RPBE": [0.8, 1.55, -4.0, -1.2, 0.8], "bonds_at_the_saddle": "Mo–N 3.36 Å", "log10_prefactor": 12.5}, {"step": "Mo(N(CH3)2)* + N(CH3)2* → Mo(N(CH3)2)2*", "times": "3", "rev-vdW-DF2": [0.45, 0.98, 2.9, 4.7, 6.0], "r²SCAN+rVV10": [0.46, 1.01, 2.6, 4.5, 5.8], "optB88-vdW": [0.49, 0.96, 3.2, 5.0, 6.2], "RPBE": [0.73, 0.85, 4.4, 5.9, 7.0], "bonds_at_the_saddle": "Mo–N 3.44 Å", "log10_prefactor": 13.4}, {"step": "CH3NCH2* → CH3NCH2(g)", "times": "4", "rev-vdW-DF2": [2.3, 2.3, -5.1, -1.0, 1.9], "r²SCAN+rVV10": [2.45, 2.45, -6.7, -2.4, 0.7], "optB88-vdW": [2.28, 2.28, -4.9, -0.9, 2.0], "RPBE": [1.19, 1.19, 6.8, 8.8, 10.2], "log10_prefactor": 19.2}, {"step": "2 H* → H2*", "times": "2", "note": "Its top is the highest of several saddles.", "rev-vdW-DF2": [1.01, 1.18, 2.1, 4.3, 6.0], "r²SCAN+rVV10": [1.17, 1.29, 0.9, 3.4, 5.2], "optB88-vdW": [0.96, 1.14, 2.5, 4.7, 6.3], "RPBE": [0.86, 1.11, 2.8, 5.0, 6.5], "bonds_at_the_saddle": "H–H 0.76 Å", "log10_prefactor": 14.8}, {"step": "H2* → H2(g)", "times": "2", "rev-vdW-DF2": [0.06, 0.06, 11.4, 11.4, 11.3], "r²SCAN+rVV10": [0.05, 0.05, 11.5, 11.4, 11.4], "optB88-vdW": [0.07, 0.07, 11.3, 11.2, 11.2], "RPBE": [-0.01, 0.0, 12.2, 12.0, 11.8], "log10_prefactor": 11.9}, {"step": "Mo* → Mo(s)", "reaction_energy_eV": {"rev-vdW-DF2": -1.62, "r²SCAN+rVV10": -1.6, "optB88-vdW": -1.6, "RPBE": -1.41}}, {"step": "1/2 Mo(s) + Si* → 1/2 MoSi2(s)", "times": "2", "reaction_energy_eV": {"rev-vdW-DF2": -0.9, "r²SCAN+rVV10": -0.98, "optB88-vdW": -0.83, "RPBE": -0.88}}]}, {"dose": "SiH2I2", "sum": "6 SiH2I2(g) → 4 SiHI3(g) + 4 H2(g) + 2 Si*", "steps": [{"step": "SiH2I2(g) → SiH2I2*", "times": "6", "rev-vdW-DF2": [-2.07, 0.0, 4.7, 4.6, 4.6], "r²SCAN+rVV10": [-2.1, 0.0, 4.7, 4.6, 4.6], "optB88-vdW": [-1.99, 0.0, 4.7, 4.6, 4.6], "RPBE": [-0.53, 0.0, 4.7, 4.3, 3.8]}, {"step": "SiH2I2* → SiHI2* + H*, with no saddle by assumption", "times": "6", "note": "Many starts of SiH2I2* fell apart as they relaxed on the learned potential PET-MAD, so the simulation lets it split and rejoin with no saddle, beside any path that has one. DFT didn't test that.", "reaction_energy_eV": {"rev-vdW-DF2": -0.4, "r²SCAN+rVV10": -0.47, "optB88-vdW": -0.44, "RPBE": -0.8}}, {"step": "SiHI2* → SiI2* + H*", "times": "4", "rev-vdW-DF2": [-0.18, 0.65, 6.6, 7.8, 8.6], "r²SCAN+rVV10": [-0.18, 0.69, 6.2, 7.5, 8.4], "optB88-vdW": [-0.18, 0.65, 6.7, 7.9, 8.7], "RPBE": [-0.16, 0.68, 6.3, 7.6, 8.4], "bonds_at_the_saddle": "Si–H 2.77 Å", "log10_prefactor": 13.6}, {"step": "SiHI2* → SiHI* + I*", "times": "2", "rev-vdW-DF2": [-0.58, 0.44, 7.9, 8.7, 9.3], "r²SCAN+rVV10": [-0.57, 0.49, 7.4, 8.3, 8.9], "optB88-vdW": [-0.58, 0.47, 7.5, 8.4, 9.0], "RPBE": [-0.46, 0.48, 7.5, 8.4, 9.0], "bonds_at_the_saddle": "Si–I 2.80 Å", "log10_prefactor": 12.6}, {"step": "SiHI* → SiI* + H*", "times": "2", "rev-vdW-DF2": [-0.25, 0.56, 7.1, 8.1, 8.7], "r²SCAN+rVV10": [-0.31, 0.44, 8.3, 9.1, 9.6], "optB88-vdW": [-0.2, 0.63, 6.3, 7.4, 8.2], "RPBE": [-0.29, 0.33, 9.5, 10.1, 10.5], "bonds_at_the_saddle": "Si–H 1.86 Å", "log10_prefactor": 13.0}, {"step": "SiI* → Si* + I*", "times": "2", "rev-vdW-DF2": [-0.4, 0.46, 7.7, 8.6, 9.2], "r²SCAN+rVV10": [-0.39, 0.61, 6.1, 7.3, 8.1], "optB88-vdW": [-0.33, 0.43, 8.1, 8.9, 9.4], "RPBE": [-0.23, 0.66, 5.6, 6.8, 7.7], "bonds_at_the_saddle": "Si–I 4.07 Å", "log10_prefactor": 12.6}, {"step": "SiI2* + I* → SiI3*", "times": "4", "rev-vdW-DF2": [0.9, 0.94, 2.9, 4.6, 5.9], "r²SCAN+rVV10": [1.15, 1.23, -0.2, 2.1, 3.7], "optB88-vdW": [0.99, 1.05, 1.7, 3.7, 5.0], "RPBE": [1.3, 1.36, -1.6, 0.9, 2.7], "bonds_at_the_saddle": "Si–I 2.98 Å", "log10_prefactor": 12.9}, {"step": "SiI3* + H* → SiHI3*, with no saddle by assumption", "times": "4", "note": "Many starts of SiHI3* fell apart as they relaxed on the learned potential PET-MAD, so the simulation lets it split and rejoin with no saddle, beside any path that has one. DFT didn't test that.", "reaction_energy_eV": {"rev-vdW-DF2": 1.62, "r²SCAN+rVV10": 1.46, "optB88-vdW": 1.49, "RPBE": 0.94}}, {"step": "SiHI3* → SiHI3(g)", "times": "4", "rev-vdW-DF2": [0.88, 0.88, 8.5, 9.9, 10.9], "r²SCAN+rVV10": [0.9, 0.9, 8.3, 9.8, 10.8], "optB88-vdW": [0.92, 0.92, 8.1, 9.6, 10.7], "RPBE": [-0.32, 0.0, 13.0, 13.1, 13.1], "log10_prefactor": 17.7}, {"step": "2 H* → H2*", "times": "4", "values": "as above"}, {"step": "H2* → H2(g)", "times": "4", "values": "as above"}]}]}, "competing_reactions": {"fastest_steps_of_each_reactant_and_ligand": {"Mo(N(CH3)2)4*": [{"step": "Mo(N(CH3)2)4* → Mo(N(CH3)2)3* + N(CH3)2*", "values": "as above"}, {"step": "Mo(N(CH3)2)4* → Mo(CH3NCH2)(N(CH3)2)3* + H*", "rev-vdW-DF2": [-0.48, 0.99, 4.1, 5.7, 6.8], "r²SCAN+rVV10": [-0.49, 1.07, 3.3, 5.0, 6.2], "optB88-vdW": [-0.29, 1.05, 3.5, 5.2, 6.4], "RPBE": [0.35, 1.17, 2.2, 4.1, 5.5], "bonds_at_the_saddle": "C–H 1.61 Å", "log10_prefactor": 14.4}, {"step": "Mo(N(CH3)2)4* → Mo(N(CH3)2)4(g)", "rev-vdW-DF2": [2.48, 2.48, -3.5, 0.8, 3.9], "r²SCAN+rVV10": [2.72, 2.72, -6.1, -1.3, 2.0], "optB88-vdW": [2.58, 2.58, -4.6, -0.1, 3.1], "RPBE": [-0.01, 0.0, 13.0, 13.1, 13.1], "log10_prefactor": 22.6}], "SiH2I2*": [{"step": "SiH2I2* → SiHI2* + H*, with no saddle by assumption", "values": "as above"}, {"step": "SiH2I2* → SiH2I* + I*", "rev-vdW-DF2": [-0.87, 0.44, 8.2, 9.1, 9.6], "r²SCAN+rVV10": [-0.95, 0.45, 8.2, 9.0, 9.6], "optB88-vdW": [-0.92, 0.46, 8.0, 8.9, 9.5], "RPBE": [-1.18, 0.43, 8.4, 9.2, 9.7], "bonds_at_the_saddle": "Si–I 3.46 Å", "log10_prefactor": 13.0}, {"step": "SiH2I2* → SiHI2* + H*", "note": "In DFT further bonds parted beyond its top.", "rev-vdW-DF2": [-0.4, 0.85, 5.2, 6.6, 7.6], "r²SCAN+rVV10": [-0.47, 0.97, 3.9, 5.6, 6.7], "optB88-vdW": [-0.44, 0.89, 4.7, 6.2, 7.3], "RPBE": [-0.8, 0.88, 4.9, 6.3, 7.4], "bonds_at_the_saddle": "Si–H 1.99 Å", "log10_prefactor": 14.1}, {"step": "SiH2I2* → SiH2I2(g)", "rev-vdW-DF2": [2.07, 2.07, -3.8, -0.1, 2.4], "r²SCAN+rVV10": [2.1, 2.1, -4.2, -0.4, 2.2], "optB88-vdW": [1.99, 1.99, -2.9, 0.6, 3.0], "RPBE": [0.53, 0.53, 12.6, 13.1, 13.1], "log10_prefactor": 18.1}], "N(CH3)2*": [{"step": "N(CH3)2* → CH3NCH2* + H*", "rev-vdW-DF2": [-0.28, 1.46, -1.0, 1.5, 3.2], "r²SCAN+rVV10": [-0.34, 1.46, -1.1, 1.4, 3.2], "optB88-vdW": [-0.23, 1.58, -2.3, 0.4, 2.3], "RPBE": [-0.11, 1.4, -0.4, 2.0, 3.7], "bonds_at_the_saddle": "C–H 1.42 Å", "log10_prefactor": 14.3}]}, "the_precursor_alone": {"gases_given_off_less_taken_up_per_nm2": {"CH3NCH2(g)": 460, "H2(g)": 320, "Mo(N(CH3)2)4(g)": -130, "HCN(g)": 42, "C2H2(g)": 18, "C2H4(g)": 0.43}, "left_on_each_nm2": {"CHC*": 2.0, "CH*": 0.15, "C*": 0.15, "CN*": 0.14, "C2*": 0.11}, "one_of_its_routes": "Mo(N(CH3)2)4(g) → Mo(s) + 4 CH3NCH2(g) + 2 H2(g)", "steps": [{"step": "Mo(N(CH3)2)4(g) → Mo(N(CH3)2)4*", "values": "as above"}, {"step": "Mo(N(CH3)2)4* → Mo(N(CH3)2)3* + N(CH3)2*", "values": "as above"}, {"step": "Mo(N(CH3)2)3* → Mo(N(CH3)2)2* + N(CH3)2*", "values": "as above"}, {"step": "Mo(N(CH3)2)2* → Mo(CH3NCH2)(N(CH3)2)* + H*", "times": "4", "values": "as above"}, {"step": "Mo(CH3NCH2)(N(CH3)2)* → Mo(N(CH3)2)* + CH3NCH2*", "times": "4", "values": "as above"}, {"step": "Mo(N(CH3)2)* → Mo* + N(CH3)2*", "values": "as above"}, {"step": "Mo(N(CH3)2)* + N(CH3)2* → Mo(N(CH3)2)2*", "times": "3", "values": "as above"}, {"step": "CH3NCH2* → CH3NCH2(g)", "times": "4", "values": "as above"}, {"step": "2 H* → H2*", "times": "2", "values": "as above"}, {"step": "H2* → H2(g)", "times": "2", "values": "as above"}, {"step": "Mo* → Mo(s)", "values": "as above"}]}, "by_thermodynamics": {"Mo(N(CH3)2)4": {"reaction": "11/7 Mo5Si3(s) + Mo(N(CH3)2)4(g) → 6/7 MoSi2(s) + Si3N4(s) + 8 MoC(s) + 12 H2(g)", "electronic energy, and free energy at 200, 300 and 400 °C with each gas at 1 bar, in eV": {"rev-vdW-DF2": [-5.93, -13.85, -14.94, -16.07], "r²SCAN+rVV10": [-5.42, -13.34, -14.43, -15.56], "optB88-vdW": [-6.25, -14.17, -15.27, -16.4], "RPBE": [-1.61, -9.53, -10.62, -11.75]}}, "SiH2I2": {"reaction": "1/14 Mo5Si3(s) + SiH2I2(g) → 5/14 MoSi2(s) + 1/2 SiI4(g) + H2(g)", "electronic energy, and free energy at 200, 300 and 400 °C with each gas at 1 bar, in eV": {"rev-vdW-DF2": [-0.38, -0.55, -0.57, -0.6], "r²SCAN+rVV10": [-0.36, -0.52, -0.55, -0.58], "optB88-vdW": [-0.28, -0.44, -0.47, -0.5], "RPBE": [-0.21, -0.38, -0.4, -0.43]}}}, "decomposition_in_the_gas": {"method": "Single points in Gaussian bases in our DFT code, on PBE0-D3(BJ) structures, for the single steps that a search with the learned potential OrbMol-v2 found likeliest. Saddles have transition-state theory's rates, and bonds that break without one a ceiling, from rejoining at every collision. Surfaces, chains and routes of several steps aren't counted, and can be far faster. Against 5 measured rates of silanes' and aluminium alkyls' eliminations at high pressure, the rates were off by a mean factor of 18.1 in ωB97M-V, 19.8 in PBE0-D3(BJ) and 86.0 in r²SCAN-D4. So ωB97M-V missed our pass mark (tenfold, with differences under 50% off and 85% right in sign). No transition metal's rate was checked, nor the slowing at low pressure. These rates aren't in the simulation.", "Mo(N(CH3)2)4": {"fastest_at_400_°C": "Mo(N(CH3)2)4 → Mo(N(CH3)2)3(CH3N) + CH3", "log10 of a ceiling on the calculated channels' forward rate per second at 200, 300 and 400 °C": {"ωB97M-V": [-1.0, 2.5, 5.1], "PBE0-D3(BJ)": [0.7, 4.1, 6.2], "r²SCAN-D4": [4.8, 6.6, 6.8], "ωB97M(2)": [0.7, 4.1, 6.2]}}, "SiH2I2": {"fastest_at_400_°C": "SiH2I2 → SiHI + HI", "log10 of the calculated channels' forward rate per second at 200, 300 and 400 °C": {"ωB97M-V": [-13.2, -8.7, -5.7], "PBE0-D3(BJ)": [-14.2, -9.5, -6.2], "r²SCAN-D4": [-14.1, -9.3, -6.1], "ωB97M(2)": [-13.8, -9.3, -6.1], "CCSD(T)": [-13.5, -9.0, -5.8]}}}}, "simulated_growth": {"about": "Simulated every 25 °C. Growth is the metal's atoms a nm² in the last cycle, and counts from 0.15. That deposit may then still be changing, by tenfold or more. What one reactant deposits otherwise is named at about that share, and etching is a net loss of the metal. Such rates assume an endless supply of gas. Self-limited growth needn't be saturated, since the cycle may clear the residues that stop a reactant by itself. A window is where growth is self-limited, the metal's share of the deposit is within 9 at.% of the film's, the precursor doesn't go on depositing with its residues, and no foreign solid is named. One is named only if it's favoured at the end of every dose (in unlimited growth, of the precursor's), among the elements and the incomplete set of compounds, nearly all binary, that were calculated. The face also has to hold over one atom a nm² of each of its foreign elements, even if only in whole ligands, so a solid may be favoured within a window too. Of several, the one that gains most for each of its atoms is named, though another may be more stable. All four functionals put every checked deposition from a halide, a carbonyl or RuO4 too far uphill, by about half of its enthalpy's mean size, so a lack of growth, or etching, may be false even where they agree.", "doubt": "Any metal from the precursor by itself grows at this compound face's rates, though it would soon cover the face, so such growth may be false. The precursor's carbon has no sink in the model's main runs, so any that stays shuts the face, and limits the growth by assumption. A lack of deposition by the precursor alone, or a window's upper end, is therefore no sign that it's stable.", "rev-vdW-DF2": {"Mo in a cycle": [0, 0.016, 0.42, 2.4, 13, 48, 130], "Si in a cycle": [0, 0.031, 0.84, 4.8, 26, 97, 250], "Mo from the precursor alone, with no sink for its carbon": [0, 0.005, 0.17, 0.97, 9.0, 44, 120], "the same if its residues can form solids": [0, 0.005, 0.21, 1.9, 19, 110, 470], "Mo from the precursor alone, if its residues can form solids, and its carbon graphite, with no barrier": [0, 0.005, 0.21, 1.9, 19, 110, 480], "C left in broken ligands by its first dose": [5.7, 0.22, 0.87, 3.6, 4.6, 4.7, 4.7], "at_175_°C_where_the_cycles_give_no_growth": {"left_on_each_nm2": {"Si*": 14, "Mo(N(CH3)2)*": 3.0, "N*": 0.77, "CH*": 0.76}, "most_limiting_step": "Mo(N(CH3)2)* → Mo* + N(CH3)2*, in the dose and purge of SiH2I2. Its barrier on the bare face is 1.36 eV. Made ten times faster both ways, it raises the growth a few cycles later from 0.098 to 0.41, the most of 30 tried that pile up no residue. It makes a bare adatom, which real growth may not need."}}, "r²SCAN+rVV10": {"°C": [100, 150, 200, 250, 300, 350, 400], "Mo in a cycle": [0, 0, 0.08, 0.52, 1.4, 26, 170], "Si in a cycle": [0, 0, 0.16, 1.1, 2.8, 51, 340], "Mo from the precursor alone, with no sink for its carbon": [0, 0, 0.032, 0.39, 1.6, 24, 170], "the same if its residues can form solids": [0, 0, 0.032, 0.67, 6.2, 46, 290], "Mo from the precursor alone, if its residues can form solids, and its carbon graphite, with no barrier": [0, 0, 0.032, 0.67, 6.2, 46, 290], "still_changing_in_the_last_cycle": "75 and 250 to 275 °C", "C left in broken ligands by its first dose": [3.7, 0.17, 0.078, 0.92, 4.3, 4.5, 4.5], "at_200_°C_where_the_cycles_give_no_growth": {"left_on_each_nm2": {"Si*": 12, "Mo(N(CH3)2)*": 3.2, "CH*": 0.97, "N*": 0.4}, "most_limiting_step": "Mo(N(CH3)2)* → Mo* + N(CH3)2*, in the dose and purge of SiH2I2. Its barrier on the bare face is 1.45 eV. Made ten times faster both ways, it raises the growth a few cycles later from 0.08 to 0.35, the most of 31 tried that pile up no residue. It makes a bare adatom, which real growth may not need."}}, "optB88-vdW": {"°C": [100, 150, 200, 250, 300, 350, 400], "Mo in a cycle": [0, 0.015, 0.39, 1.7, 12, 57, 190], "Si in a cycle": [0, 0.03, 0.77, 3.4, 25, 110, 380], "Mo from the precursor alone, with no sink for its carbon": [0, 0, 0.18, 0.51, 6.7, 57, 190], "the same if its residues can form solids": [0, 0, 0.21, 0.58, 8.9, 80, 310], "Mo from the precursor alone, if its residues can form solids, and its carbon graphite, with no barrier": [0, 0, 0.21, 0.58, 8.9, 80, 310], "still_changing_in_the_last_cycle": "225 °C", "C left in broken ligands by its first dose": [4.8, 0.16, 0.62, 3.0, 4.2, 4.0, 3.7], "at_175_°C_where_the_cycles_give_no_growth": {"left_on_each_nm2": {"Si*": 14, "Mo(N(CH3)2)*": 3.2, "CH*": 0.7, "N*": 0.29}, "most_limiting_step": "Mo(N(CH3)2)* → Mo* + N(CH3)2*, in the dose and purge of SiH2I2. Its barrier on the bare face is 1.36 eV. Made ten times faster both ways, it raises the growth a few cycles later from 0.099 to 0.43, the most of 28 tried that pile up no residue. It makes a bare adatom, which real growth may not need."}}, "RPBE": {"°C": [100, 150, 200, 250, 300, 350, 400], "Mo in a cycle": [0, 0, 0, 0, 0, 0, 0], "Si in a cycle": [0.042, 0, 0, 0, 0, 0, 0], "Mo from the precursor alone, with no sink for its carbon": [0, 0, 0, 0, 0, 0, 0], "Mo from the precursor alone, if its residues can form solids, and its carbon graphite, with no barrier": [0, 0, 0, 0, 0, 0, 0], "C left in broken ligands by its first dose": [0, 0, 0, 0, 0, 0, 0], "at_400_°C_where_the_cycles_give_no_growth": {"left_on_each_nm2": {"Si*": 12}}}, "rev-vdW-DF2, if every adsorbate crowds every other": {"50 to 100 °C": "no growth of Mo5Si3", "125 °C": "no growth of Mo5Si3, with solid C favoured", "150 °C": "no growth of Mo5Si3, with solid Si3N4 favoured", "175 to 225 °C": "no growth of Mo5Si3", "250 °C": "no growth of Mo5Si3; the precursor by itself deposits more if its residues can form Mo2N", "275 °C": "no growth of Mo5Si3, with solid Si3N4 favoured; the precursor by itself deposits more if its residues can form Mo2N", "300 °C": "no growth of Mo5Si3; the precursor by itself deposits more if its residues can form Mo2C", "325 to 450 °C": "no growth of Mo5Si3", "475 to 500 °C": "no growth of Mo5Si3; the precursor by itself deposits more if its residues can form Mo2C", "525 to 575 °C": "no growth of Mo5Si3; the precursor by itself deposits more if its residues can form MoC", "600 to 650 °C": "no growth of Mo5Si3"}, "rev-vdW-DF2, if a metal atom can join or leave the film with one halogen, as at a kink": {"50 °C": "no growth of Mo5Si3, with solid Si3N4 favoured", "75 to 100 °C": "no growth of Mo5Si3, with solid SiC favoured", "125 to 175 °C": "no growth of Mo5Si3, with solid Si3N4 favoured", "200 to 275 °C": "unlimited growth, off the film's composition, with solid C favoured; the precursor by itself deposits more if its residues can form MoC", "300 to 400 °C": "unlimited growth, off the film's composition, with solid C favoured; the precursor by itself deposits more if its residues can form Mo2C", "425 to 650 °C": "unlimited growth, off the film's composition, with solid C favoured; the precursor by itself deposits more if its residues can form MoC"}}, "one_simulated_cycle": {"about": "Only the largest amounts are given.", "doses": [{"dose": "Mo(N(CH3)2)4", "gases_given_off_less_taken_up": {"CH3NCH2(g)": 1.4, "H2(g)": 0.83, "Mo(N(CH3)2)4(g)": -0.42, "HCN(g)": 0.0086}, "left_after_its_purge": {"Si*": 13, "N*": 3.6, "Mo(N(CH3)2)*": 2.0, "CH*": 0.76, "Mo(CH3NCH2)*": 0.28, "NH*": 0.096}, "change_in_solids": {"MoSi2(s)": 0.14}}, {"dose": "SiH2I2", "gases_given_off_less_taken_up": {"SiH2I2(g)": -2300, "H2(g)": 2300, "SiI2(g)": 2200, "SiHI3(g)": 1.6, "CH3NCH2(g)": 0.21, "HCN(g)": 0.071, "C2H4(g)": 0.054}, "left_after_its_purge": {"Si*": 14, "N*": 3.3, "Mo(N(CH3)2)*": 1.6, "CH*": 0.73, "Mo(CH3NCH2)*": 0.47, "NH*": 0.42}, "change_in_solids": {"MoSi2(s)": 0.28}}], "atoms_still_piling_up_in_each_cycle": {"N": 0.011}}, "simulated_window_up_to_400_°C": {"rev-vdW-DF2": "none", "r²SCAN+rVV10": "none", "optB88-vdW": "none", "RPBE": "none", "agreement": "No functional has one.", "rev-vdW-DF2, if every adsorbate crowds every other": "none", "rev-vdW-DF2, if a metal atom can join or leave the film with one halogen, as at a kink": "none"}}